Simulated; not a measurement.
{"formula": "LiNp4O12", "space_group": "P-1", "property": "magnetic ground state among collinear orders", "method": {"name": "r²SCAN", "program": "dft", "known_error": "On compounds of Ce, Yb and the actinides in our tests, it told rightly whether a magnet has a net moment or is an antiferromagnet in 29 of 41, and gave moments to 30 of 43 that have no magnetic order."}, "notes": ["The moments are spins alone, and a site's is that within a sphere whose radius is about 0.4 of its atom's shortest bond.", "A label such as Np2 counts that element's sites, in the structure's order.", "The values with spin–orbit coupling rest on a further run, with no atom moved and the spins started along c. All the others leave it out. A small change in an actinide's spin doesn't show that the coupling matters little.", "A partly filled 5f shell has several states in r²SCAN, and a calculation can end in one that is up to 0.1 eV per atom above the lowest, with another gap and another ranking of the magnetic orders. An order of the 5f electrons can distort a crystal far more here than it really does: in our tests it strained a cubic one by 3.5%.", "The moments on neptunium are the spins alone, without the orbital moment, which opposes the spin and is usually as large or larger. The real moments on neptunium, and their order, may be quite different, or they may vanish.", "The fillings of the 5f orbitals in these states weren't compared, so some of the difference between them may not be a coupling of the spins.", "r²SCAN puts the filled 5f levels of neptunium too high and the empty ones too low, so the real gap may be much wider than r²SCAN's, as it was by 1.5 to 2 eV in our tests of three dioxides.", "With spin–orbit coupling a gap in r²SCAN is usually too narrow, so it needn't be nearer the real one than the gap without."], "caution": "Some of these results are doubtful; see the notes after them.", "values": {"magnetic_order": "ferrimagnetic", "kind_of_order_is_decided_in_this_method": true, "net_moment_μB_per_formula_unit": 1.0, "magnetisation_T": 0.044, "site_moments_μB": {"Np2": 0.91, "Np1": 1.61, "Np4": -0.87, "Np3": -0.93, "O3": 0.04, "O4": -0.03, "O5": 0.03, "O1": -0.09, "O6": 0.06}, "with_spin_orbit": {"sizes_of_spin_moments_μB": {"Np": {"from": 0.81, "to": 1.49}}, "net_spin_moment_μB_per_formula_unit": 0.93}, "without_it_on_the_same_k_points": {"sizes_of_spin_moments_μB": {"Np": {"from": 0.87, "to": 1.61}}, "net_spin_moment_μB_per_formula_unit": 1.0}, "list_of_orders_from_another_structure_or_filling": [{"order": "parallel spins", "energy_meV_per_magnetic_atom": 0}, {"order": "spins opposed in none of the Np–Np pairs at 3.98 Å, half at 4.01 Å and 2/3 at 5.66 Å", "energy_meV_per_magnetic_atom": 6.6}, {"order": "spins opposed in none of the Np–Np pairs at 3.98 Å, 1/4 at 4.01 Å and 1/3 at 5.66 Å", "energy_meV_per_magnetic_atom": 7.4}, {"order": "spins opposed in none of the Np–Np pairs at 3.98 Å, all at 4.01 Å and 2/3 at 5.66 Å", "energy_meV_per_magnetic_atom": 12.9}, {"order": "the ground state's order (spins opposed in all of the Np–Np pairs at 3.98 Å, half at 4.01 Å and 2/3 at 5.66 Å)", "energy_meV_per_magnetic_atom": 15.5}, {"order": "spins opposed in all of the Np–Np pairs at 3.98 Å, all at 4.01 Å and none at 5.66 Å", "energy_meV_per_magnetic_atom": 38}]}, "structure": {"cell": {"a": 6.789, "b": 7.01, "c": 7.064, "alpha": 109.94, "beta": 109.44, "gamma": 107.98}, "sites": [["Li", "1a", 0, 0, 0], ["Np", "1b", 0, 0, 0.5], ["Np", "1c", 0, 0.5, 0], ["Np", "1d", 0.5, 0, 0], ["Np", "1h", 0.5, 0.5, 0.5], ["O", "2i", 0.0905, 0.8142, 0.3211], ["O", "2i", 0.1795, 0.3805, 0.1912], ["O", "2i", 0.2012, 0.9948, 0.8305], ["O", "2i", 0.2775, 0.6819, 0.0115], ["O", "2i", 0.3204, 0.3205, 0.584], ["O", "2i", 0.4807, 0.8018, 0.7124]], "relaxed_in": "r²SCAN", "starting_structure": "a calculated one from the Alexandria database"}, "ground_state": {"method": "r²SCAN", "program": "dft", "energy_above_hull_meV_per_atom": 29}, "notes_on_the_results": {"notes": ["By their coarse meshes of k-points, the list's energies can be several meV off.", "The runs in the list of orders had another structure, spin state or filling of the orbitals than the ground state, so their energies don't measure the coupling of its spins.", "The crystal's relaxation began in space group Immm with 17 atoms in the primitive cell, and didn't keep that symmetry.", "Spins are opposed in all of the Np1–Np3 pairs at 4.00 Å and in all of the Np2–Np4 pairs at 4.00 Å. The pairs that O bridges at over 140° are Np–O–Np at 4.00 Å (142°) and 4.06 Å (150 to 153°), all opposed; and Np–O–Np at 4.04 Å (151°), all parallel.", "This is the lowest state found from 11 collinear starts. The list's distances and energies, per Np, are from rougher runs with fewer k-points, on the structure to which parallel spins first relaxed. With the two compared states relaxed and with the full k-points, this state lies 63 meV per Np below parallel spins. The list leaves out further states, from +14.2 up.", "This order ends lower than in the list, after a relaxation that strains the crystal by up to 2.4% and shifts atoms by up to 0.23 Å.", "Parallel spins gain 119 meV per Np by a distortion that changes the crystal's symmetry, to which an opposed order led, and the comparison allows for that. Much of that gain may come from another filling of the f orbitals, and not from the atoms' moves."]}}